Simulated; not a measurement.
{"formula": "YOF", "space_group": "R-3m", "property": "point defect", "of": {"defect": "interstitial Mo"}, "method": {"name": "HSE06 supercell at one k-point, with the atoms relaxed from where r²SCAN left them after a search in PBEsol, and corrected for its size, with r²SCAN's changes of energy in a larger supercell of 132 atoms", "program": "VASP 6.6.1, with our DFT code for the band gap and the permittivities, and pydefect 0.10.1 for the correction", "known_error": "Twelve levels of V to Ni in five semiconductors, none an oxide or halide, lay 0.2 eV too near the valence band on average and up to 0.75; those tests had no larger supercell, no relaxation in the hybrid and no 4d or 5d guest. This method failed a later check on impurities of many sorts, though it would have passed without the cases in Ge. It missed 11 of 52 measured levels, and we allowed at most a fifth. With each missed one put at a band edge, it was off by 17% of the gap on average, and a guess of mid-gap by 24%. That leaves out 54 more, which it hadn't settled or hadn't been run for. Of the 33 in hosts other than Ge it missed 2, and was off by 9%, against that guess's 24%."}, "notes": ["Charges from +6 to 0 were calculated, in a supercell of 66 atoms whose images lie 10.0 Å apart. There, at one mean-value k-point, away from Γ, VASP relaxed 21 defect structures with PBEsol, and then, with r²SCAN, the best at each charge that the defect held. A relaxation stops, often at its first step in the second functional, once it is predicted to gain under 4 meV more in the first or 8 meV in the second, and that gain is counted. One that runs out of steps may have up to 50 meV left. The size correction (after Kumagai and Oba) uses a static permittivity of 11.7 to 12.5 by axis.", "Each charge's spin was chosen at a k-point that splits degenerate levels, and in PBEsol unless another came close there, so a higher one may be the true one. Only its likeliest places were calculated, so a lower one may have been missed. Only the nearest neighbours are listed, so longer bonds may be left out.", "The remaining notes are on the crystal's structure and ground state.", "The gap in r²SCAN is typically 20 to 30% too narrow, by our tests."], "caution": "Some of these results are doubtful; see the notes after them.", "structure": {"cell": {"a": 3.797, "c": 18.905}, "sites": [["Y", "6c", 0, 0, 0.2415], ["O", "6c", 0, 0, 0.1213], ["F", "6c", 0, 0, 0.3696]], "relaxed_in": "r²SCAN", "starting_structure": "a measured one from the Crystallography Open Database"}, "values": {"host_band_gap_eV": 6.64, "stable_charges": [6, 5, 4, 3, 2, 1, 0], "further_charges_may_be_stable": true, "transition_levels": [{"charges": "+6/+5", "above_valence_band_eV": 0.74, "below_conduction_band_eV": 5.9}, {"charges": "+5/+4", "above_valence_band_eV": 1.0, "below_conduction_band_eV": 5.64}, {"charges": "+4/+3", "above_valence_band_eV": 1.88, "below_conduction_band_eV": 4.76}, {"charges": "+3/+2", "above_valence_band_eV": 2.2, "below_conduction_band_eV": 4.44}, {"charges": "+2/+1", "above_valence_band_eV": 4.14, "below_conduction_band_eV": 2.51}, {"charges": "+1/0", "above_valence_band_eV": 5.51, "below_conduction_band_eV": 1.14}], "capture_of_a_carrier": {"charge_before": 1, "captures": "hole", "zero_phonon_line_eV": 4.14, "relaxation_energy_eV": 1.23, "mean_phonon_energy_meV": 48, "huang_rhys_factor": 25.5, "classical_barrier_to_nonradiative_capture_eV": 1.72, "emission_peak_if_radiative_eV": 2.91, "emission_width_at_300_K_eV": 0.67}}, "ground_state": {"method": "r²SCAN", "program": "our DFT code", "energy_above_hull_meV_per_atom": 0, "magnetic_order": "none"}, "notes_on_the_results": {"notes": ["VASP then relaxed the perfect cell and seven of the defect's structures in HSE06, on the same lattice. The perfect cell's atoms moved by up to 0.01 Å, which gained 0.02 eV, and the defect's structures were given the same moves beforehand. The valence-band top is the perfect cell's highest level, moved by r²SCAN's step from its k-point to the true top, and the gap of 6.6 eV is HSE06's by our DFT code.", "With r²SCAN, VASP also relaxed the states that are stable or nearly so in a larger supercell, of 132 atoms whose images lie 12.8 Å apart, and corrected them likewise. That changed their energies by −0.89 eV at +6, −0.51 eV at +5, −0.36 eV at +4, −0.27 eV at +3, −0.12 eV at +2, 0.00 eV at +1 and +0.03 eV at 0. HSE06 wasn't run in that cell, and its energies at those charges are given the same changes. A still larger cell might move a level by up to as much again, either way.", "As the Fermi level rises through the gap, the defect's charge goes from +6 to +5, then +4, then +3, then +2, then +1, then 0. (+6/+5) lies 0.74 eV above the valence-band top and 5.90 eV below the conduction-band bottom. (+5/+4) lies 1.00 eV above the valence-band top and 5.64 eV below the conduction-band bottom. (+4/+3) lies 1.88 eV above the valence-band top and 4.76 eV below the conduction-band bottom. (+3/+2) lies 2.20 eV above the valence-band top and 4.44 eV below the conduction-band bottom. (+2/+1) lies 4.14 eV above the valence-band top and 2.51 eV below the conduction-band bottom. (+1/0) lies 5.51 eV above the valence-band top and 1.14 eV below the conduction-band bottom. No negative state was found to be stable in the gap.", "Counting from the valence-band top, the study from r²SCAN's energies, in the same gap, has (+6/+5) at 0.81 eV; (+5/+4) at 0.90 eV; (+4/+3) at 1.90 eV; (+3/+2) at 2.22 eV; (+2/+1) at 4.01 eV; (+1/0) at 5.44 eV.", "At a charge of +4, with two unpaired electrons and 83% of the atoms' spin on one Mo, it has 6 O at 2.05 to 2.10 Å and 1 F at 2.13 Å. At a charge of +3, with one unpaired electron and 85% of the atoms' spin on one Mo, it has 6 O at 2.18 Å and 2 F at 2.26 Å. At a charge of +5, with one unpaired electron and 80% of the atoms' spin on one Mo, it has 6 O at 1.88 to 2.03 Å. At a charge of +2, it has 6 O at 2.23 Å and 2 F at 2.29 Å. At a charge of +6, it has 6 O at 1.91 Å.", "The defect's own relaxation in HSE06 gained 0.07 eV at +6, 0.06 eV at +5, 0.03 eV at +4, 0.01 eV at +3, 0.01 eV at +2, 0.00 eV at +1 and 0.01 eV at 0.", "At a charge of +1 the defect can capture a hole from the valence-band top, which frees 4.14 eV. The atoms then move, by 2.9 amu^½ Å in mass-weighted distance, and give 1.23 eV to phonons, so the emission peaks at 2.91 eV. Of that relaxation, 0.47 eV is the correction for the cell's size, mostly for the ions' polarisation beyond it. The motion and its forces are only those within the cell. By the forces that set off that motion, the phonons' mean energy is 48 meV, and so the Huang–Rhys factor is 25. That makes the band 0.57 eV wide at half its height in the cold, and 0.67 eV at 300 K. The two states' parabolas cross 1.7 eV up, which is the classical barrier to capture without light. Any error in HSE06's gap passes into these energies. Stiff modes rule the phonons' mean energy, so the Huang–Rhys factor is a lower bound. This isn't the light of a transition within Mo's own d or f shells, which wasn't calculated. In our one test, HSE06 put the emission of C in GaN 0.6 eV too low.", "Where Mo has a partly filled d or f shell, its levels are less sure, since its starting structures and spins come from semilocal functionals, and a hybrid too can misplace such a shell. No run was made at a negative charge, since the search stops where PBEsol shows no level of the defect's own for more electrons, so such a state isn't ruled out. At a charge of +6 the correction for the cell's size is 7.9 eV. It takes the charge as a point, and hasn't been tested here at so high a charge, so what rests on that state is less sure than usual.", "In the study in r²SCAN, the last hole at a charge of +6 and +5 is bound hardly more deeply, if at all, than one that traps itself in the perfect crystal, which gains 0.97 eV with its self-interaction avoided. So it may belong or pass to the host, and those charges may not be stable. HSE06 often makes so wide a gap too narrow, by a few tenths of an eV or, in the widest, by over 2 eV, so levels may lie further from one edge or both than is given, and one just inside the true gap may be missed.", "The functionals r²SCAN, HSE06 and DD-RSH-CAM agree that this defect can turn positive (a donor level), and that it is stable at a charge of +6, +5, +4, +3, +2, +1 and 0. A level counts here however deep it is, and needn't dope the crystal. Further charges may be stable in each. Of the levels that can be compared, (+5/+4) differs most: r²SCAN, HSE06 and DD-RSH-CAM put it 14%, 15% and 25% of the way up their gaps, and differ by 11% of the gap. These results aren't independent: each hybrid starts from r²SCAN's structures and spins and tries no other charge, and r²SCAN takes HSE06's band edges.", "Across a series of dopants between the atoms in this crystal, r²SCAN, HSE06 and DD-RSH-CAM mostly agree on the trend of the levels that all three give as values. Among 5 dopants, 20 pairs of those levels have the same charges and lie at least 5% of the gap apart in some functional, and all three put 18 of these pairs in the same order. That leaves out any level that one of them doesn't settle, on which they may agree less. On whether a dopant can turn positive, negative, both or neither anywhere in the gap, they agree for 5 of the 5 whose stable charges all three give."]}, "run_times": {"this_property": ["Our DFT code, r²SCAN single point (6 atoms, 108 k-points): 3 s on 4 vCPUs (AMD EPYC).", "Our DFT code, HSE06 single point with band energies (6 atoms, 64 k-points, bands at 4 k-points): 24 s on 16 vCPUs (Intel Xeon).", "Our DFT code, r²SCAN single point with band energies (6 atoms, 256 k-points, bands at 4 k-points): 3 s on 4 vCPUs (AMD EPYC).", "Our DFT code, r²SCAN DFPT Γ-point phonons, permittivity and Born charges with their ground state (6 atoms, 108 k-points, further k-points of its own for the field's response): 9 s on 4 vCPUs (AMD EPYC).", "pydefect, finite-size charge corrections, 39 runs: 2 to 3 s each on 4 vCPUs, summing to 87 s.", "Its runs, timed or not, include those on the perfect crystal, and the semilocal search for the defect's structures."]}}